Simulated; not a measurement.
{"formula": "C14H20N2S2", "space_group": "P-1", "property": "relaxed structure and formation energy", "method": {"name": "r²SCAN+rVV10", "program": "dft", "known_error": "On molecular and organic crystals with hydrogen in our tests, none with a Hubbard U, it put 14 formation energies 0.1 eV per atom below their measured enthalpies, and made volumes 5% too small, on average. Its competing phases and elements may have used any of our builds. Put on one zero, their energies agreed within 0.13 meV per atom in nine of ten, but about one magnetic run in fifty ended in another state."}, "notes": ["The hull is built from a list of measured and predicted phases of these elements, in the same method. Most of those were relaxed by a learned potential and then loosely by DFT, which in a few left the potential's cell as it was.", "The formation energy leaves out zero-point energy, which matters with so much hydrogen.", "The cohesive energy is relative to free atoms, and not to free molecules.", "An organic compound can lie far above the hull and still keep, since its bonds change only over high barriers.", "The groups are judged by their atoms' distances, and leave out bonds to metals.", "A label such as C1 counts that element's sites, in the structure's order.", "The formation energy is relative to graphite, H₂ molecules, N₂ molecules and orthorhombic S₈.", "Our list of phases has no other structure of this formula, so none was compared.", "In a crystal of molecules, the gap in r²SCAN+rVV10 was typically 35 to 45% narrower than by G₀W₀ in our tests."], "structure": {"cell": {"a": 7.429, "b": 9.751, "c": 10.828, "alpha": 67.61, "beta": 71.03, "gamma": 75.79}, "sites": [["C", "2i", -0.0008, 0.1414, 0.3154], ["C", "2i", 0.0649, 0.2718, 0.4525], ["C", "2i", 0.1744, 0.3283, 0.9098], ["C", "2i", 0.1883, 0.4767, 0.8279], ["C", "2i", 0.2192, 0.2169, 0.8496], ["C", "2i", 0.2483, 0.5156, 0.684], ["C", "2i", 0.252, 0.6777, 0.5955], ["C", "2i", 0.2757, 0.5347, 0.2377], ["C", "2i", 0.2814, 0.2546, 0.7066], ["C", "2i", 0.2954, 0.4034, 0.6243], ["C", "2i", 0.3187, 0.8004, 0.077], ["C", "2i", 0.3137, 0.3724, 0.2427], ["C", "2i", 0.3413, 0.6371, 0.0892], ["C", "2i", 0.3416, 0.1118, 0.3881], ["H", "2i", 0.0083, 0.3851, 0.4556], ["H", "2i", 0.0451, 0.1938, 0.5587], ["H", "2i", 0.1227, 0.5692, 0.2788], ["H", "2i", 0.1273, 0.2977, 1.0215], ["H", "2i", 0.1522, 0.5638, 0.8748], ["H", "2i", 0.168, 0.8456, 0.1106], ["H", "2i", 0.204, 0.102, 0.9145], ["H", "2i", 0.2382, 0.3613, 0.1753], ["H", "2i", 0.2603, 0.6259, 0.0258], ["H", "2i", 0.3062, 0.6886, 0.4859], ["H", "2i", 0.3153, 0.169, 0.6584], ["H", "2i", 0.3154, 0.038, 0.4954], ["H", "2i", 0.342, 0.7309, 0.6208], ["H", "2i", 0.3406, 0.432, 0.5127], ["H", "2i", 0.3549, 0.5483, 0.3009], ["H", "2i", 0.3763, 0.8686, 0.9701], ["H", "2i", 0.3975, 0.8139, 0.1401], ["H", "2i", 0.4673, 0.3425, 0.1997], ["H", "2i", 0.4925, 0.5986, 0.0475], ["H", "2i", 0.4951, 0.1022, 0.3367], ["N", "2i", 0.0576, 0.762, 0.6146], ["N", "2i", 0.2646, 0.263, 0.3823], ["S", "2i", 0.1338, 0.8934, 0.7665], ["S", "2i", 0.2307, 0.0422, 0.2952]], "relaxed_in": "r²SCAN+rVV10", "before_relaxation": {"source": "a measured one from the Crystallography Open Database", "space_group": "P-1", "cell": {"a": 7.656, "b": 9.959, "c": 11.153, "alpha": 66.92, "beta": 70.65, "gamma": 76.08}, "sites": [["C", "2i", 0.0016, 0.1472, 0.3204], ["C", "2i", 0.0681, 0.2783, 0.4474], ["C", "2i", 0.1832, 0.3319, 0.9043], ["C", "2i", 0.1896, 0.4775, 0.8236], ["C", "2i", 0.2296, 0.224, 0.8472], ["C", "2i", 0.2423, 0.5165, 0.684], ["C", "2i", 0.2417, 0.676, 0.5957], ["C", "2i", 0.2732, 0.5398, 0.2357], ["C", "2i", 0.2845, 0.2611, 0.7088], ["C", "2i", 0.2909, 0.4069, 0.6276], ["C", "2i", 0.3034, 0.8041, 0.0821], ["C", "2i", 0.3074, 0.3825, 0.2402], ["C", "2i", 0.3309, 0.6451, 0.0927], ["C", "2i", 0.3377, 0.1252, 0.3822], ["H", "2i", 0.0227, 0.376, 0.4531], ["H", "2i", 0.0548, 0.2091, 0.539], ["H", "2i", 0.1416, 0.5652, 0.2747], ["H", "2i", 0.1473, 0.3065, 0.9979], ["H", "2i", 0.1586, 0.55, 0.8629], ["H", "2i", 0.1738, 0.8337, 0.1183], ["H", "2i", 0.224, 0.1259, 0.9022], ["H", "2i", 0.2338, 0.3732, 0.1886], ["H", "2i", 0.2595, 0.6354, 0.0398], ["H", "2i", 0.2917, 0.683, 0.5017], ["H", "2i", 0.3172, 0.1881, 0.6701], ["H", "2i", 0.3213, 0.0621, 0.4761], ["H", "2i", 0.3216, 0.721, 0.6169], ["H", "2i", 0.3283, 0.4317, 0.5341], ["H", "2i", 0.3429, 0.5496, 0.2897], ["H", "2i", 0.3429, 0.8644, 0.9889], ["H", "2i", 0.3761, 0.8154, 0.1323], ["H", "2i", 0.4379, 0.36, 0.1964], ["H", "2i", 0.4616, 0.6172, 0.0536], ["H", "2i", 0.4707, 0.1216, 0.3389], ["N", "2i", 0.0512, 0.7562, 0.6158], ["N", "2i", 0.2623, 0.2732, 0.3768], ["S", "2i", 0.1286, 0.8946, 0.752], ["S", "2i", 0.2276, 0.0529, 0.2993]]}}, "values": {"formation_energy_eV_per_atom": -0.071, "energy_above_hull_meV_per_atom": 142, "cohesive_energy_eV_per_atom": 4.55, "band_gap_eV": 3.21, "gap_is_direct": false, "least_direct_gap_eV": 3.33, "density_g_per_cm3": 1.37, "volume_Å3_per_atom": 8.94, "magnetic_order": "none", "covalent_groups_of_non_metals_per_formula_unit": {"C14H20N2S2": 1}, "dimensions_of_bonding": 0, "is_polar": false, "nearest_neighbours_Å": {"C–H": 1.08, "C–N": 1.34, "C–C": 1.39, "C–S": 1.69}, "neighbours": {"C1": "1 N at 1.34 Å and 2 S at 1.69 and 1.74 Å", "C2": "2 H at 1.09 and 1.10 Å (109° apart) and 2 N at 1.43 and 1.49 Å (N–C–N 114°)", "C3, C4, C5, C9 and C10": "1 H at 1.08 to 1.09 Å and 2 C at 1.39 to 1.40 Å (C–C–C 120 to 121°)", "C6": "3 C (1 at 1.39, 1 at 1.40 and 1 at 1.51 Å)", "C7 and C12": "2 H at 1.09 to 1.10 Å (107 to 108° apart), 1 N at 1.47 Å and 1 C at 1.51 to 1.52 Å (N–C–C 111 to 115°)", "C8 and C13": "2 H at 1.09 to 1.10 Å (107 to 108° apart) and 2 C at 1.52 to 1.53 Å (C–C–C 110 to 113°)", "C11": "3 H at 1.09 Å and 1 C at 1.52 Å", "C14": "2 H at 1.09 Å (111° apart), 1 N at 1.43 Å and 1 S at 1.87 Å (N–C–S 112°)", "H1, H2, H3, H4, H5, H6, H7, H8, H9, H10, H11, H12, H13, H14, H15, H16, H17, H18, H19 and H20": "1 C at 1.08 to 1.10 Å", "N1 and N2": "3 C at 1.34 to 1.49 Å", "S1": "1 C at 1.69 Å", "S2": "2 C at 1.74 and 1.87 Å (103° apart)"}, "lowest_mixture_of_other_formulas": [{"formula": "CH4", "space_group": "I-43m", "share_of_atoms": 0.395, "formation_energy_eV_per_atom": -0.258, "structure_is_from": "the Materials Project"}, {"formula": "C", "share_of_atoms": 0.289}, {"formula": "(NH4)2S", "space_group": "Fm-3m", "share_of_atoms": 0.217, "formation_energy_eV_per_atom": -0.377, "structure_is_from": "OQMD"}, {"formula": "(NH4)2S5", "space_group": "P2_1/c", "share_of_atoms": 0.099, "formation_energy_eV_per_atom": -0.3, "structure_is_from": "the Materials Project"}], "energy_above_that_mixture_meV_per_atom": 142}, "measured": ["Measured at an unlisted temperature: a = 7.656 Å, b = 9.959 Å, c = 11.153 Å, α = 66.92°, β = 70.65° and γ = 76.08° (Arfan et al., Acta Crystallographica E, 2009; COD 2220965). The relaxed volume is 7.2% smaller. In the measured cell, the relaxed fractional coordinates put every atom but H within 0.18 Å of its measured place, and every H within 0.28 Å. A measured place of H is often rough, above all where it was found with X-rays, which hardly see H and put it too near the atom that it is bonded to."], "notes_on_the_results": {"notes": ["DFT reaches this structure both by itself and after a learned potential has taken the relaxation's first steps. No distortion of lower symmetry was looked for, except any that an order of spins or orbitals brings, so the crystal may be unstable against one.", "Its volume ends 7% smaller than in the measured structure from which it began. The calculation leaves out thermal and zero-point expansion.", "The strongest bonds, judged by their lengths, form separate C₁₄H₂₀N₂S₂ groups, and the shortest contact between those is H–H at 2.12 Å. Between atoms other than H it is C–N at 3.47 Å.", "No moments survive from a start with parallel spins.", "The band gap is indirect, from the zone-boundary point k = (0.5, 0, 0) to the zone-boundary point k = (0, 0.5, 0.5). The least direct gap lies at a point near k = (0.51, 0.07, 0.36). Here k is in the reciprocal axes of the conventional cell."]}, "run_times": {"relaxation_and_ground_state": ["The learned potential PET-MAD, first guess at the structure, which DFT may not use (76 atoms): 53 s on 4 vCPUs (AMD EPYC).", "r²SCAN+rVV10 single point, 2 runs (76 atoms, 12 k-points, spin-polarised): 11 to 13 s each on 16 vCPUs (AMD EPYC).", "r²SCAN+rVV10 relaxation, 5 runs (76 atoms): from 15 s (18 k-points, 2 steps) to 30 s (12 k-points, 13 steps) on 16 vCPUs (AMD EPYC), summing to 1.9 min.", "r²SCAN+rVV10 single point with band energies, 3 runs (76 atoms, 18 k-points): from 14 s (bands at 15 k-points) to 23 s (bands at 77 k-points) on 16 vCPUs (AMD EPYC), summing to 56 s.", "Together these used 56 vCPU-minutes."]}}